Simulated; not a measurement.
{"formula": "NbV4N2", "space_group": "C2/m", "property": "Bader charges", "method": {"name": "r²SCAN, with Bader's analysis of the density", "program": "our DFT code", "known_error": "In our tests on over 100 crystals, our DFT code's and VASP's mean charges of an element differed by 0.01 e in the median, and by about 0.3 e at most, in perchlorates, where our DFT code's match a calculation with all the electrons."}, "notes": ["A Bader charge is not an oxidation state: in a salt it's usually smaller, and in an alloy it also counts how the atoms share the space.", "Our own script averages the atoms' charges, and gives any maximum of the density on a bond between two like atoms of a non-metal or metalloid to those atoms.", "Electrons between the atoms, as in an electride, count as an atom's unless the density has a maximum there."], "values": {"mean_charges_e": {"Nb": -0.03, "V": 0.87, "N": -1.72}, "mean_basin_volumes_Å3": {"Nb": 18.1, "V": 10.9, "N": 9.5}}, "structure": {"cell": {"a": 4.923, "b": 2.908, "c": 11.475, "beta": 99.79}, "sites": [["Nb", "2a", 0, 0, 0], ["V", "4i", 0.2859, 0, 0.4041], ["V", "4i", 0.4536, 0, 0.7922], ["N", "4i", 0.0834, 0, 0.6936]], "relaxed_in": "r²SCAN", "starting_structure": "a calculated one from the Alexandria database"}, "ground_state": {"method": "r²SCAN", "program": "our DFT code", "energy_above_hull_meV_per_atom": 96, "magnetic_order": "none"}, "run_times": {"this_property": ["Our DFT code, r²SCAN single point with Bader charges (7 atoms, 1,156 k-points): 11 s on 16 vCPUs (Intel Xeon)."]}}